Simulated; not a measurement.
{"formula": "Na3AuO2", "space_group": "P4_2/mnm", "property": "elastic stiffness", "method": {"name": "r²SCAN, from the stresses under strains of about 1% with the atoms relaxed, at 0 K", "program": "dft", "known_error": "In our tests of r²SCAN on semiconductors and insulators without moments, the bulk modulus was typically 6% from the measured one (167 crystals), and the shear modulus 4%, mostly too high (57)."}, "notes": ["The constants are the independent ones, in Voigt's notation, with x along a and y in the plane of a and b.", "The first three moduli are a polycrystal's, as Hill's means of Reuss's and Voigt's bounds, and they give the sound speeds and the Debye temperature. The hydrostatic bulk modulus is a single crystal's, in the limit of zero pressure. The minimum conductivity is Cahill's estimate of what vibrations alone would carry in the same solid fully disordered, at high temperature, and isn't the crystal's.", "An elastically stable crystal can still have unstable vibrations.", "The values leave out spin–orbit coupling.", "The remaining notes are on the crystal's structure and ground state.", "In our tests on compounds of Rh, Ir, Pd, Pt or Au with oxygen or a halogen, the gap in r²SCAN was typically 30 to 50% narrower than HSE06's, which may itself be too wide."], "caution": "Some of these results are doubtful; see the notes after them.", "values": {"bulk_modulus_GPa": 44.5, "shear_modulus_GPa": 17.1, "young_modulus_GPa": 45.6, "poisson_ratio": 0.33, "elastically_stable": true, "elastic_constants_GPa": {"C11": 69.9, "C12": 51.1, "C13": 20.0, "C33": 80.6, "C44": 9.7, "C66": 40.5}, "density_g_per_cm3": 4.65, "hydrostatic_bulk_modulus_GPa": 44.3, "bulk_modulus_bounds_GPa": [44.3, 44.7], "shear_modulus_bounds_GPa": [13.7, 20.6], "universal_anisotropy_index": 2.5, "bulk_over_shear_modulus": 2.6, "young_moduli_along_x_y_z_GPa": [32.2, 32.2, 74.0], "linear_compressibilities_along_x_y_z_per_TPa": [6.77, 6.77, 9.05], "longitudinal_sound_speed_km_per_s": 3.81, "transverse_sound_speed_km_per_s": 1.92, "mean_sound_speed_km_per_s": 2.15, "debye_temperature_K": 246, "minimum_lattice_thermal_conductivity_W_per_m_K": 0.63}, "structure": {"cell": {"a": 9.655, "c": 4.566}, "sites": [["Na", "4f", 0.1561, 0.1561, 0], ["Na", "8i", 0.1507, 0.4857, 0], ["Au", "4g", 0.1672, 0.8328, 0], ["O", "8i", 0.0167, 0.6898, 0]], "relaxed_in": "r²SCAN", "starting_structure": "a calculated one from the Materials Project"}, "ground_state": {"method": "r²SCAN", "program": "dft", "energy_above_hull_meV_per_atom": 0, "magnetic_order": "none"}, "notes_on_the_results": {"notes": ["The crystal is so anisotropic that its polycrystal's shear modulus, and what follows from that, is only a rough guide."]}, "run_times": {"this_property": ["r²SCAN relaxation in a fixed cell for the elastic constants, 5 runs (24 atoms, 63 k-points, 4 steps): 14 to 23 s each on 16 vCPUs (AMD EPYC), summing to 93 s."]}}